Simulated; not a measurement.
{"formula": "Sr2Au4SnSi3", "space_group": "P-4m2", "property": "optical response and colour of a metal", "method": {"name": "r²SCAN", "program": "dft", "known_error": "In our tests on 21 metals, its reflectance near 633 nm missed the measured one by 4 percentage points in the median, but by 19 to 28 in copper, TiN and AuAl₂, and in an earlier test by 38 in VN."}, "notes": ["The spectrum is that of independent particles, without local fields or spin–orbit coupling. The free electrons' damping isn't calculated, but taken as 0.1 eV. The transitions between bands are smeared by 0.1 eV, and their lifetimes, which would smooth peaks and dips, are left out.", "A reflectance is a flat surface's at normal incidence, and the colour is that of its mirror reflection in daylight. They and ε are means over polarisations. The film is free-standing and has that mean ε, and the sunlight is AM1.5G. The sphere is far smaller than the wavelength, and a value for a range is a mean over photon energy. The dip is the lowest clear local minimum from 390 to 750 nm, and its place is only rough.", "r²SCAN puts the filled d bands of Au too high, so any transitions from them begin too low, in a true metal by some tenths of an eV.", "The lowest plasmon is taken as the first energy at which ε₁ rises through zero with an ε₂ under 2, or under 5 if that zero is sharp. The strongest peak of energy loss can lie far higher. Over 8 eV ε₁ often grazes zero, so the plasmon can be many eV wide, and another zero could have counted. Its energy hasn't been tested against measurement."], "structure": {"cell": {"a": 4.433, "c": 10.795}, "sites": [["Sr", "2g", 0, 0.5, 0.2385], ["Au", "1a", 0, 0, 0], ["Au", "1b", 0.5, 0.5, 0], ["Au", "2g", 0, 0.5, 0.6504], ["Sn", "1c", 0.5, 0.5, 0.5], ["Si", "1d", 0, 0, 0.5], ["Si", "2g", 0, 0.5, 0.8769]], "relaxed_in": "r²SCAN", "starting_structure": "a calculated one from the Alexandria database"}, "values": {"unscreened_plasma_energy_of_free_electrons_eV": 5.37, "least_unscreened_plasma_energy_over_polarisations_eV": 4.94, "polarisation_of_plasmon_and_onset": "across c", "lowest_plasmon_eV": 12.98, "interband_onset_eV": null, "reflectance_percent": {"450 nm": 46, "550 nm": 44, "633 nm": 52, "650 nm": 53}, "permittivity_at_633_nm": {"ε1": -3.7, "ε2": 11}, "dip_in_reflectance": {"wavelength_nm": 540, "reflectance_percent": 44}, "interband_ε2": {"0.5 eV": 70, "0.75 eV": 26, "1 eV": 15, "1.25 eV": 15, "1.5 eV": 19, "2 eV": 11, "3 eV": 12, "5 eV": 5.9}, "plasmonic_quality_−ε1/ε2_at_633_nm": 0.33, "colour_CIELAB": {"L*": 73, "a*": 5, "b*": 0, "C*": 5}, "sunlight_absorbed_by_an_opaque_piece_percent": 38, "daylight_through_a_10_nm_film_percent": 37, "width_of_hyperbolic_range_eV": 0.0, "absorption_of_a_small_sphere_in_water_um2_per_um3": {"400 to 700 nm": 21, "700 to 1350 nm": 6.9}, "mean_interband_ε2_from_800_to_2500_nm": 23}, "ground_state": {"method": "r²SCAN", "program": "dft", "energy_above_hull_meV_per_atom": 44, "magnetic_order": "none"}, "notes_on_the_results": {"notes": ["The free electrons' plasma energy is 5.37 eV (5.6 across c and 4.9 along c). The plasmon is given for light polarised across c, where the crystal conducts best. With the transitions between bands, the lowest plasmon lies at 12.98 eV, where that polarisation's ε₁ rises through zero and ε₂, with the free electrons' part, is 1.0.", "For light polarised across c, the ε₂ of the transitions between bands is already over 1 at 0.3 eV, the lowest energy that is looked at, so no onset is given. A clear window, in which it stays under 1 just above the plasmon, is looked for only where the plasmon lies under 5 eV.", "At 633 nm, depending on the polarisation, it reflects 54% across c and 46% along c, a contrast of 9 points by the unrounded values.", "The absorption of a small sphere of it in water has no strong, clear peak between 0.5 and 5 eV, but rises to 74 μm² per μm³ by 5 eV. The sphere's plasmon needs ε₁ near −3.5 and a small ε₂.", "From 2.16 eV to 3.56 eV, ε₁ is negative for one polarisation and positive for another, and that is the widest of several such stretches. But to count as hyperbolic it has to be larger in size than ε₂ in both, and no such range is 0.05 eV wide. Within that stretch it comes nearest at 2.52 eV, where ε is −3.1 + 13i across c and 5.1 + 7.4i along c."]}, "run_times": {"this_property": ["r²SCAN single point with independent-particle optics (10 atoms, 294 k-points, 147-point k-mesh for the optics, 134 bands, k·p interpolation between the k-points): 75 s on 4 vCPUs (AMD EPYC)."]}}